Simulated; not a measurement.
{"formula": "Cs2Al2Si3S10", "space_group": "Fdd2", "property": "electric field gradients and quadrupole couplings", "method": {"name": "r²SCAN+rVV10", "program": "dft", "known_error": "In our tests on 74 crystals, 83 quadrupole couplings of various elements lay typically 10% from the measured ones, and within 25% four times in five, though small ones can be far off."}, "notes": ["The gradients are for atoms at rest. Vzz is the tensor's principal value of largest size. A coupling is the size of eQVzz/h, for the isotope's tabulated quadrupole moment Q (Stone, IAEA, INDC(NDS)-0833, 2021). A site's number counts its element's sites in the structure's order.", "The remaining notes are on the crystal's structure and ground state.", "The gap in r²SCAN+rVV10 is typically 20 to 30% too narrow, by our tests."], "caution": "Some of these results are doubtful; see the notes after them.", "structure": {"cell": {"a": 20.858, "b": 22.84, "c": 7.587}, "sites": [["Cs", "16b", 0.0517, 0.1883, 0], ["Al", "16b", 0.0432, 0.0862, 0.4917], ["Si", "8a", 0, 0, 0.8804], ["Si", "16b", 0.1009, 0.463, 0.756], ["S", "16b", 0.0503, 0.4332, 0.5244], ["S", "16b", 0.0515, 0.186, 0.4852], ["S", "16b", 0.0642, 0.4181, 0.9758], ["S", "16b", 0.073, 0.0499, 0.7557], ["S", "16b", 0.106, 0.0554, 0.2697]], "relaxed_in": "r²SCAN+rVV10", "starting_structure": "a guess, made by putting other elements into another crystal's structure, and relaxing or resizing it with learned potentials"}, "values": {"sites": {"Cs": {"Vzz_1e21_V_per_m2": 2.97, "asymmetry": 0.37, "isotope": "133Cs", "quadrupole_coupling_size_MHz": 0.246, "highest_NQR_line_MHz": 0.052}, "Al": {"Vzz_1e21_V_per_m2": 1.01, "asymmetry": 0.54, "Vzz_axis": "at 61° to its shortest bond (to S)", "isotope": "27Al", "quadrupole_coupling_size_MHz": 3.58, "highest_NQR_line_MHz": 1.02}, "Si1": {"Vzz_1e21_V_per_m2": -1.7, "asymmetry": 0.17}, "Si2": {"Vzz_1e21_V_per_m2": -1.03, "asymmetry": 0.97}, "S1": {"Vzz_1e21_V_per_m2": -13.0, "asymmetry": 0.9, "isotope": "33S", "quadrupole_coupling_size_MHz": 21.8, "highest_NQR_line_MHz": 12.3}, "S2": {"Vzz_1e21_V_per_m2": 10.3, "asymmetry": 0.77, "isotope": "33S", "quadrupole_coupling_size_MHz": 17.2, "highest_NQR_line_MHz": 9.42}, "S3": {"Vzz_1e21_V_per_m2": 10.8, "asymmetry": 0.84, "isotope": "33S", "quadrupole_coupling_size_MHz": 18.0, "highest_NQR_line_MHz": 10.0}, "S4": {"Vzz_1e21_V_per_m2": 12.1, "asymmetry": 0.78, "isotope": "33S", "quadrupole_coupling_size_MHz": 20.4, "highest_NQR_line_MHz": 11.2}, "S5": {"Vzz_1e21_V_per_m2": 10.8, "asymmetry": 0.89, "isotope": "33S", "quadrupole_coupling_size_MHz": 18.1, "highest_NQR_line_MHz": 10.2}}}, "ground_state": {"method": "r²SCAN+rVV10", "program": "dft", "energy_above_hull_meV_per_atom": 18, "magnetic_order": "none"}, "notes_on_the_results": {"notes": ["By Löwdin's projections, Al's p orbital along the axis of Vzz holds 0.51 electrons, and the two across it 0.55 each on average. These counts move charge from anions to cations, so they compare only between sites with like neighbours, and to about 0.03 electron. In our tests an imbalance of under 0.2 electron followed the gradient poorly.", "Where the asymmetry is near 1, Vzz's sign and axis say little."]}, "run_times": {"this_property": ["r²SCAN+rVV10 single point with electric field gradients (34 atoms, 45 k-points): 58 s on 16 vCPUs (Intel Xeon).", "r²SCAN+rVV10 single point (34 atoms, 45 k-points): 27 s on 16 vCPUs (AMD EPYC).", "Together these used 23 vCPU-minutes."]}}